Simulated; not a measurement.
{"formula": "Cu2C5NH4SCl", "space_group": "Pc", "property": "infrared spectrum", "method": {"name": "r²SCAN, from the harmonic vibrations at Γ and the Born charges", "program": "dft", "known_error": "In our tests of r²SCAN on 200 measured infrared and Raman lines of 41 crystals, half of the frequencies were within 1.6% and nine in ten within 7%, soft ones worst, but no intensity was compared with a measurement."}, "notes": ["By symmetry, the optical modes are 40A′ + 41A″, seen in both Raman and infrared spectra.", "Only a few kinds of bond are examined in naming a mode's motion, so it may also stretch others.", "The lines are at their harmonic, transverse frequencies. Stability away from Γ wasn't calculated. Intensities are areas, averaged over directions and for a mole of the formula as it's written. A relative one has the largest as 100. Brackets give the direction of the field that is absorbed. Only the main shares of the kinetic energy are given.", "Harmonic stretches of bonds to H lie several per cent above the real ones.", "The remaining notes are on the crystal's structure and ground state.", "r²SCAN binds monovalent Cu in halides too weakly against divalent Cu and the metal, by 0.3 to 0.5 eV for each Cu atom in our tests against measurement. So it makes the real CuCl, CuBr and CuI unstable, and halides with less Cu too stable.", "r²SCAN puts Cu's and Ag's filled d levels too high, so such a compound's gap is typically 0.6 to 1.1 eV too narrow, and can close."], "structure": {"cell": {"a": 3.882, "b": 7.864, "c": 11.383, "beta": 93.38}, "sites": [["N", "2a", 0, 0.2399, 0], ["H", "2a", 0.1807, 0.3729, 0.3918], ["H", "2a", 0.217, 0.3178, 0.8479], ["H", "2a", 0.7166, 0.4919, 0.2127], ["H", "2a", 0.7776, 0.1915, 0.1576], ["Cu", "2a", 0.0265, 0.0065, 0.468], ["Cu", "2a", 0.4407, 0.1248, 0.6734], ["C", "2a", 0.0864, 0.466, 0.4523], ["C", "2a", 0.1075, 0.3621, 0.9281], ["C", "2a", 0.83, 0.4592, 0.131], ["C", "2a", 0.8628, 0.2908, 0.1001], ["C", "2a", 0.9465, 0.4146, 0.5568], ["S", "2a", 0.9274, 0.199, 0.6001], ["Cl", "2a", 0.4499, 0.0492, 0.3305]], "relaxed_in": "r²SCAN", "starting_structure": "a measured one from the Crystallography Open Database"}, "values": {"infrared_active_lines": 81, "strongest_line_cm-1": 1610, "its_intensity_km_per_mol": 500, "total_intensity_km_per_mol": 1406, "highest_polar_longitudinal_frequency_cm-1": 3185, "lines": [{"frequency_cm-1": 35, "symmetry": "A″ (∥ b)", "relative_intensity": 0, "raman_active": true, "kinetic_energy": "Cu 70%"}, {"frequency_cm-1": 42, "symmetry": "A′ (⊥ b)", "relative_intensity": 1, "raman_active": true, "kinetic_energy": "Cu 73%"}, {"frequency_cm-1": 47, "symmetry": "A″ (∥ b)", "relative_intensity": 0, "raman_active": true, "kinetic_energy": "Cu 72%, S 19%"}, {"frequency_cm-1": 49, "symmetry": "A′ (⊥ b)", "relative_intensity": 0, "raman_active": true, "kinetic_energy": "Cu 58%, C 22%"}, {"frequency_cm-1": 74, "symmetry": "A′ (⊥ b)", "relative_intensity": 5, "raman_active": true, "kinetic_energy": "Cl 45%, Cu 29%, C 15%"}, {"frequency_cm-1": 74, "symmetry": "A″ (∥ b)", "relative_intensity": 0, "raman_active": true, "kinetic_energy": "Cu 31%, Cl 30%, C 22%"}, {"frequency_cm-1": 77, "symmetry": "A″ (∥ b)", "relative_intensity": 0, "raman_active": true, "kinetic_energy": "Cl 45%, Cu 39%"}, {"frequency_cm-1": 85, "symmetry": "A′ (⊥ b)", "relative_intensity": 0, "raman_active": true, "kinetic_energy": "Cu 58%, C 21%"}, {"frequency_cm-1": 90, "symmetry": "A″ (∥ b)", "relative_intensity": 0, "raman_active": true, "kinetic_energy": "Cu 70%"}, {"frequency_cm-1": 92, "symmetry": "A″ (∥ b)", "relative_intensity": 0, "raman_active": true, "kinetic_energy": "C 66%, H 15%", "motion": "turns C₅H₄N groups"}, {"frequency_cm-1": 98, "symmetry": "A′ (⊥ b)", "relative_intensity": 0, "raman_active": true, "kinetic_energy": "Cu 44%, Cl 29%, C 18%"}, {"frequency_cm-1": 98, "symmetry": "A″ (∥ b)", "relative_intensity": 0, "raman_active": true, "kinetic_energy": "C 48%, Cl 26%"}, {"frequency_cm-1": 104, "symmetry": "A′ (⊥ b)", "relative_intensity": 3, "raman_active": true, "kinetic_energy": "Cl 42%, Cu 38%"}, {"frequency_cm-1": 115, "symmetry": "A′ (⊥ b)", "relative_intensity": 0, "raman_active": true, "kinetic_energy": "C 77%, H 20%", "motion": "turns C₅H₄N groups"}, {"frequency_cm-1": 117, "symmetry": "A″ (∥ b)", "relative_intensity": 0, "raman_active": true, "kinetic_energy": "Cu 77%"}, {"frequency_cm-1": 143, "symmetry": "A″ (∥ b)", "relative_intensity": 0, "raman_active": true, "kinetic_energy": "C 44%, Cu 18%, Cl 17%", "motion": "shifts C₅H₄N groups"}, {"frequency_cm-1": 143, "symmetry": "A′ (⊥ b)", "relative_intensity": 2, "raman_active": true, "kinetic_energy": "Cu 46%, C 37%"}, {"frequency_cm-1": 172, "symmetry": "A″ (∥ b)", "relative_intensity": 2, "raman_active": true, "kinetic_energy": "Cl 58%, Cu 31%"}, {"frequency_cm-1": 176, "symmetry": "A′ (⊥ b)", "relative_intensity": 3, "raman_active": true, "kinetic_energy": "Cl 55%, Cu 37%"}, {"frequency_cm-1": 202, "symmetry": "A″ (∥ b)", "relative_intensity": 0, "raman_active": true, "kinetic_energy": "C 41%, S 23%"}, {"frequency_cm-1": 202, "symmetry": "A′ (⊥ b)", "relative_intensity": 0, "raman_active": true, "kinetic_energy": "C 37%, S 21%, Cu 18%"}, {"frequency_cm-1": 218, "symmetry": "A′ (⊥ b)", "relative_intensity": 0, "raman_active": true, "kinetic_energy": "C 46%, N 22%", "motion": "turns C₅H₄N groups"}, {"frequency_cm-1": 221, "symmetry": "A″ (∥ b)", "relative_intensity": 0, "raman_active": true, "kinetic_energy": "C 44%, N 19%", "motion": "turns C₅H₄N groups"}, {"frequency_cm-1": 257, "symmetry": "A′ (⊥ b)", "relative_intensity": 0, "raman_active": true, "kinetic_energy": "C 39%, Cu 37%"}, {"frequency_cm-1": 257, "symmetry": "A″ (∥ b)", "relative_intensity": 0, "raman_active": true, "kinetic_energy": "C 39%, Cu 37%"}, {"frequency_cm-1": 266, "symmetry": "A′ (⊥ b)", "relative_intensity": 14, "raman_active": true, "kinetic_energy": "Cl 76%, Cu 21%"}, {"frequency_cm-1": 273, "symmetry": "A″ (∥ b)", "relative_intensity": 3, "raman_active": true, "kinetic_energy": "Cl 73%, Cu 26%"}, {"frequency_cm-1": 316, "symmetry": "A″ (∥ b)", "relative_intensity": 1, "raman_active": true, "kinetic_energy": "S 55%, Cu 21%, C 16%"}, {"frequency_cm-1": 317, "symmetry": "A′ (⊥ b)", "relative_intensity": 0, "raman_active": true, "kinetic_energy": "S 56%, Cu 21%"}, {"frequency_cm-1": 390, "symmetry": "A″ (∥ b)", "relative_intensity": 0, "raman_active": true, "kinetic_energy": "C 46%, S 28%, H 19%", "motion": "bends C₅H₄N groups"}, {"frequency_cm-1": 391, "symmetry": "A′ (⊥ b)", "relative_intensity": 0, "raman_active": true, "kinetic_energy": "C 60%, H 26%", "motion": "bends C₅H₄N groups"}, {"frequency_cm-1": 393, "symmetry": "A′ (⊥ b)", "relative_intensity": 0, "raman_active": true, "kinetic_energy": "S 53%, C 27%"}, {"frequency_cm-1": 395, "symmetry": "A″ (∥ b)", "relative_intensity": 1, "raman_active": true, "kinetic_energy": "C 40%, S 37%, H 15%"}, {"frequency_cm-1": 460, "symmetry": "A″ (∥ b)", "relative_intensity": 0, "raman_active": true, "kinetic_energy": "S 58%, C 24%"}, {"frequency_cm-1": 460, "symmetry": "A′ (⊥ b)", "relative_intensity": 0, "raman_active": true, "kinetic_energy": "S 58%, C 24%"}, {"frequency_cm-1": 498, "symmetry": "A′ (⊥ b)", "relative_intensity": 14, "raman_active": true, "kinetic_energy": "C 53%, H 23%, N 21%", "motion": "bends C₅H₄N groups"}, {"frequency_cm-1": 502, "symmetry": "A″ (∥ b)", "relative_intensity": 0, "raman_active": true, "kinetic_energy": "C 53%, H 22%, N 22%", "motion": "bends C₅H₄N groups"}, {"frequency_cm-1": 674, "symmetry": "A′ (⊥ b)", "relative_intensity": 0, "raman_active": true, "kinetic_energy": "C 90%", "motion": "bends C₅H₄N groups"}, {"frequency_cm-1": 674, "symmetry": "A″ (∥ b)", "relative_intensity": 0, "raman_active": true, "kinetic_energy": "C 90%", "motion": "bends C₅H₄N groups"}, {"frequency_cm-1": 726, "symmetry": "A′ (⊥ b)", "relative_intensity": 2, "raman_active": true, "kinetic_energy": "C 68%, N 17%", "motion": "bends C₅H₄N groups"}, {"frequency_cm-1": 726, "symmetry": "A″ (∥ b)", "relative_intensity": 10, "raman_active": true, "kinetic_energy": "C 68%, N 17%", "motion": "bends C₅H₄N groups"}, {"frequency_cm-1": 739, "symmetry": "A′ (⊥ b)", "relative_intensity": 0, "raman_active": true, "kinetic_energy": "C 65%, N 19%, H 16%", "motion": "bends C₅H₄N groups"}, {"frequency_cm-1": 739, "symmetry": "A″ (∥ b)", "relative_intensity": 0, "raman_active": true, "kinetic_energy": "C 65%, N 19%, H 16%", "motion": "bends C₅H₄N groups"}, {"frequency_cm-1": 822, "symmetry": "A′ (⊥ b)", "relative_intensity": 12, "raman_active": true, "kinetic_energy": "H 71%, C 25%", "motion": "bends C₅H₄N groups"}, {"frequency_cm-1": 831, "symmetry": "A″ (∥ b)", "relative_intensity": 0, "raman_active": true, "kinetic_energy": "H 73%, C 24%", "motion": "bends C₅H₄N groups"}, {"frequency_cm-1": 870, "symmetry": "A″ (∥ b)", "relative_intensity": 0, "raman_active": true, "kinetic_energy": "H 79%, C 21%", "motion": "bends C₅H₄N groups"}, {"frequency_cm-1": 879, "symmetry": "A′ (⊥ b)", "relative_intensity": 0, "raman_active": true, "kinetic_energy": "H 79%, C 21%", "motion": "bends C₅H₄N groups"}, {"frequency_cm-1": 977, "symmetry": "A′ (⊥ b)", "relative_intensity": 0, "raman_active": true, "kinetic_energy": "H 76%, C 24%", "motion": "bends C₅H₄N groups"}, {"frequency_cm-1": 977, "symmetry": "A″ (∥ b)", "relative_intensity": 0, "raman_active": true, "kinetic_energy": "H 76%, C 24%", "motion": "bends C₅H₄N groups"}, {"frequency_cm-1": 992, "symmetry": "A′ (⊥ b)", "relative_intensity": 0, "raman_active": true, "kinetic_energy": "H 68%, C 32%", "motion": "bends C₅H₄N groups"}, {"frequency_cm-1": 992, "symmetry": "A″ (∥ b)", "relative_intensity": 0, "raman_active": true, "kinetic_energy": "H 68%, C 32%", "motion": "bends C₅H₄N groups"}, {"frequency_cm-1": 1031, "symmetry": "A′ (⊥ b)", "relative_intensity": 0, "raman_active": true, "kinetic_energy": "C 52%, N 43%"}, {"frequency_cm-1": 1032, "symmetry": "A″ (∥ b)", "relative_intensity": 5, "raman_active": true, "kinetic_energy": "C 52%, N 43%"}, {"frequency_cm-1": 1077, "symmetry": "A″ (∥ b)", "relative_intensity": 4, "raman_active": true, "kinetic_energy": "C 58%, H 38%", "motion": "bends C₅H₄N groups"}, {"frequency_cm-1": 1081, "symmetry": "A′ (⊥ b)", "relative_intensity": 0, "raman_active": true, "kinetic_energy": "C 58%, H 38%", "motion": "bends C₅H₄N groups"}, {"frequency_cm-1": 1108, "symmetry": "A″ (∥ b)", "relative_intensity": 14, "raman_active": true, "kinetic_energy": "C 56%, H 37%", "motion": "bends C₅H₄N groups"}, {"frequency_cm-1": 1111, "symmetry": "A′ (⊥ b)", "relative_intensity": 0, "raman_active": true, "kinetic_energy": "C 54%, H 39%", "motion": "bends C₅H₄N groups"}, {"frequency_cm-1": 1113, "symmetry": "A′ (⊥ b)", "relative_intensity": 2, "raman_active": true, "kinetic_energy": "C 47%, H 45%", "motion": "bends C₅H₄N groups"}, {"frequency_cm-1": 1116, "symmetry": "A″ (∥ b)", "relative_intensity": 3, "raman_active": true, "kinetic_energy": "H 48%, C 43%", "motion": "bends C₅H₄N groups"}, {"frequency_cm-1": 1236, "symmetry": "A′ (⊥ b)", "relative_intensity": 2, "raman_active": true, "kinetic_energy": "H 78%, C 21%", "motion": "bends C₅H₄N groups"}, {"frequency_cm-1": 1237, "symmetry": "A″ (∥ b)", "relative_intensity": 3, "raman_active": true, "kinetic_energy": "H 77%, C 22%", "motion": "bends C₅H₄N groups"}, {"frequency_cm-1": 1293, "symmetry": "A′ (⊥ b)", "relative_intensity": 1, "raman_active": true, "kinetic_energy": "C 64%, N 20%, H 16%"}, {"frequency_cm-1": 1294, "symmetry": "A″ (∥ b)", "relative_intensity": 0, "raman_active": true, "kinetic_energy": "C 64%, N 21%, H 15%"}, {"frequency_cm-1": 1344, "symmetry": "A′ (⊥ b)", "relative_intensity": 0, "raman_active": true, "kinetic_energy": "H 63%, C 23%", "motion": "bends C₅H₄N groups"}, {"frequency_cm-1": 1345, "symmetry": "A″ (∥ b)", "relative_intensity": 0, "raman_active": true, "kinetic_energy": "H 64%, C 23%", "motion": "bends C₅H₄N groups"}, {"frequency_cm-1": 1443, "symmetry": "A″ (∥ b)", "relative_intensity": 1, "raman_active": true, "kinetic_energy": "C 55%, H 40%", "motion": "stretches C–C"}, {"frequency_cm-1": 1444, "symmetry": "A′ (⊥ b)", "relative_intensity": 15, "raman_active": true, "kinetic_energy": "C 55%, H 40%", "motion": "stretches C–C"}, {"frequency_cm-1": 1497, "symmetry": "A″ (∥ b)", "relative_intensity": 27, "raman_active": true, "kinetic_energy": "C 49%, H 47%"}, {"frequency_cm-1": 1499, "symmetry": "A′ (⊥ b)", "relative_intensity": 3, "raman_active": true, "kinetic_energy": "C 49%, H 47%"}, {"frequency_cm-1": 1552, "symmetry": "A′ (⊥ b)", "relative_intensity": 5, "raman_active": true, "kinetic_energy": "C 79%", "motion": "stretches C–C"}, {"frequency_cm-1": 1553, "symmetry": "A″ (∥ b)", "relative_intensity": 0, "raman_active": true, "kinetic_energy": "C 79%", "motion": "stretches C–C"}, {"frequency_cm-1": 1610, "symmetry": "A″ (∥ b)", "relative_intensity": 100, "raman_active": true, "kinetic_energy": "C 81%", "motion": "stretches C–C"}, {"frequency_cm-1": 1611, "symmetry": "A′ (⊥ b)", "relative_intensity": 4, "raman_active": true, "kinetic_energy": "C 81%", "motion": "stretches C–C"}, {"frequency_cm-1": 3128, "symmetry": "A″ (∥ b)", "relative_intensity": 0, "raman_active": true, "kinetic_energy": "H 92%", "motion": "stretches C–H"}, {"frequency_cm-1": 3129, "symmetry": "A′ (⊥ b)", "relative_intensity": 0, "raman_active": true, "kinetic_energy": "H 92%", "motion": "stretches C–H"}, {"frequency_cm-1": 3172, "symmetry": "A″ (∥ b)", "relative_intensity": 4, "raman_active": true, "kinetic_energy": "H 92%", "motion": "stretches C–H"}, {"frequency_cm-1": 3173, "symmetry": "A′ (⊥ b)", "relative_intensity": 2, "raman_active": true, "kinetic_energy": "H 92%", "motion": "stretches C–H"}, {"frequency_cm-1": 3174, "symmetry": "A′ (⊥ b)", "relative_intensity": 0, "raman_active": true, "kinetic_energy": "H 92%", "motion": "stretches C–H"}, {"frequency_cm-1": 3175, "symmetry": "A″ (∥ b)", "relative_intensity": 0, "raman_active": true, "kinetic_energy": "H 92%", "motion": "stretches C–H"}, {"frequency_cm-1": 3185, "symmetry": "A″ (∥ b)", "relative_intensity": 1, "raman_active": true, "kinetic_energy": "H 91%", "motion": "stretches C–H"}, {"frequency_cm-1": 3185, "symmetry": "A′ (⊥ b)", "relative_intensity": 0, "raman_active": true, "kinetic_energy": "H 91%", "motion": "stretches C–H"}]}, "ground_state": {"method": "r²SCAN", "program": "dft", "energy_above_hull_meV_per_atom": 238, "magnetic_order": "none"}, "notes_on_the_results": {"notes": ["The Born charges, as means over directions and each element's atoms, are −0.65 for N, 0.12 for H, 0.68 for Cu, 0.07 for C, −0.33 for S and −1.18 for Cl. A line's dipole needn't follow from the mean Born charges, since their principal values run from −0.96 to −0.37 for N, from 0.25 to 1.20 for Cu, from −1.40 to 2.08 for C, from −1.14 to 0.25 for S and from −1.56 to −0.77 for Cl."]}, "run_times": {"this_property": ["r²SCAN DFPT Γ-point phonons, permittivity and Born charges with their ground state (28 atoms, 48 k-points, further k-points of its own for the field's response): 3.1 min on 16 vCPUs (Intel Xeon)."]}}